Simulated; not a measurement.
{"guest": "Ir", "face": "NiAl(110)", "about": "Ir in place of Al, from the face inwards. That bears on whether it gathers at the face of a growing film of NiAl, or is buried in it. The face was cut from the crystal with a = 2.88 Å, with Al and Ni outermost.", "method": "Plane-wave PAW DFT in VASP 6.6.1, with its usual datasets at 450 eV. rev-vdW-DF2 made the structures, from the proposals of the learned potential PET-MAD. RPBE, BEEF-vdW and r²SCAN+rVV10 are single points on those, with all lengths scaled to each one's own lattice. The face is an ideal one, in a small cell with no other defect, and energies are electronic unless they say otherwise. The slab is Al36Ni36, 10.3 Å thick with its lowest 24 atoms held, in a cell of 0.70 nm² by 23.7 Å. Its k-mesh is 3×3 for structures and 4×4 shifted for energies, which are extrapolated from a Gaussian smearing of 0.2 eV, and have a dipole correction. The slab's runs have no spin, and each state was tested for a magnet from one start in rev-vdW-DF2. Against rev-vdW-DF2's, lengths are +1.3% in RPBE, +0.7% in BEEF-vdW, -0.7% in r²SCAN+rVV10. The guest is counted from solid Ir, and the atom that it replaces from solid Al, which needn't be in equilibrium with this compound.", "search": "One Al atom was replaced in each of 3 of its planes. At each site, PET-MAD relaxed 32 starts up to 1.5 Å off the site, and DFT the lowest one or two that stayed within 2.4 Å of it and left the other atoms on theirs. Any structure in which whole planes of the film had slid was set aside, even if lower, since these values are for the unfaulted film. The guest may be lower between the atoms, on top of the face, or where a neighbour has filled the site, none of which is sought here, and nor is any barrier.", "known_errors": ["Our check against measurements, mostly quoted ones, had only lone atoms in pure metals, with no halogen and only two on a lattice site. It added the interstitials' zero-point energies. For the deepest H's energy against the enthalpy of solution in the bulk, in 14 cases (H), rev-vdW-DF2 was off by a mean 0.11 eV (24% of their mean size), and by 21% in the changes between them, which met our mark. The first figure is 42% in RPBE, 52% in BEEF-vdW and 23% in r²SCAN+rVV10. For the face's state against the deepest, beside the enthalpy of segregation, in 15 cases (C, S, Si and H), rev-vdW-DF2 was off by a mean 0.29 eV (23% of their mean size), and by 56% in the changes between them, which missed our mark. The first figure is 25% in RPBE, 25% in BEEF-vdW and 30% in r²SCAN+rVV10. Those on a lattice site were off by 0.70 eV (50%) and 0.75 eV (79%), against measurements that we had marked beforehand as weak.", "In random samples, the differences between a case's states and tops moved by a mean 0.01 eV (1% of their mean size) and at most 0.10 eV, in 174 cases, with two more k-points each way in rev-vdW-DF2. Lone atoms' formation energies then moved by a mean 0.01 eV (1% of their mean size) and at most 0.14 eV, in 171 cases. The Bader charges' grid wasn't tested.", "Our DFT code, a second code with its own datasets, differed on the energies between states and tops by a mean 0.02 eV (1% of their mean size) and at most 0.14 eV, in 122 cases, and in r²SCAN+rVV10 by a mean 0.02 eV (1% of their mean size) and at most 0.15 eV, in 122 cases. It didn't repeat the formation energies.", "On lattice sites, a larger slab moved those differences in rev-vdW-DF2 by a mean 0.11 eV (13% of their mean size) and at most 0.53 eV, in 18 cases, and the formation energies by a mean 0.09 eV (5% of their mean size) and at most 0.59 eV, in 20 cases.", "Between the atoms, a larger slab moved those differences in rev-vdW-DF2 by a mean 0.08 eV (4% of their mean size) and at most 0.37 eV, in 9 cases, and the formation energies by a mean 0.05 eV (4% of their mean size) and at most 0.20 eV, in 9 cases.", "With three times the starts, on the same potential, 1 of 119 states and 1 of 15 tops were new or over 0.05 eV lower."], "sites": [{"site_under_the_outermost_atoms_Å": 0.0, "the_guest_lies": "in the site", "formation_energy_eV": {"rev-vdW-DF2": 1.74, "RPBE": 1.49, "BEEF-vdW": 1.55, "r²SCAN+rVV10": 1.84, "range": "0.35 eV, 21% of their mean size", "signs": "agree"}, "energy_over_that_at_4.2_Å_eV": {"rev-vdW-DF2": 0.37, "RPBE": 0.19, "BEEF-vdW": 0.19, "r²SCAN+rVV10": 0.31, "range": "0.18 eV, 68% of their mean size", "signs": "agree"}, "in_rev-vdW-DF2": {"move_off_the_site_Å": 0.14, "height_over_the_clean_face's_outermost_atoms_Å": -0.14, "nearest_neighbours_Å": {"Ni": [2.54, 2.54, 2.56, 2.56, 2.57, 2.57], "Al": [2.69, 2.69, 2.8, 2.8]}, "bader_charge_e": -1.16, "largest_move_of_a_film_atom_Å": 0.19, "it_and_its_neighbours_Å": "Ir 0.00 0.00 -0.14; Ni -2.47 0.61 -0.15; Ni 2.47 -0.62 -0.15; Ni 1.53 2.04 -0.16; Ni -1.53 -2.04 -0.17; Ni -0.48 1.38 -2.25; Ni 0.48 -1.38 -2.25; Al -0.90 2.53 0.00; Al 0.90 -2.53 0.00; Al 1.89 0.67 -2.10; Al -1.89 -0.67 -2.10"}}, {"site_under_the_outermost_atoms_Å": 2.1, "the_guest_lies": "in the site", "formation_energy_eV": {"rev-vdW-DF2": 1.32, "RPBE": 1.23, "BEEF-vdW": 1.29, "r²SCAN+rVV10": 1.48, "range": "0.25 eV, 19% of their mean size", "signs": "agree"}, "energy_over_that_at_4.2_Å_eV": {"rev-vdW-DF2": -0.04, "RPBE": -0.07, "BEEF-vdW": -0.07, "r²SCAN+rVV10": -0.04, "range": "0.03 eV, of values near zero", "signs": "agree"}, "in_rev-vdW-DF2": {"move_off_the_site_Å": 0.01, "height_over_the_clean_face's_outermost_atoms_Å": -2.12, "nearest_neighbours_Å": {"Ni": [2.52, 2.52, 2.59, 2.59, 2.6, 2.6, 2.6, 2.6], "Al": [2.76, 2.76, 2.78, 2.78, 2.85, 2.86]}, "bader_charge_e": -1.28, "largest_move_of_a_film_atom_Å": 0.17, "it_and_its_neighbours_Å": "Ir 0.00 0.00 -2.12; Ni -0.53 1.50 -0.16; Ni 0.53 -1.50 -0.16; Ni 1.44 2.15 -2.13; Ni -1.44 -2.15 -2.13; Ni -2.48 0.77 -2.13; Ni 2.48 -0.77 -2.13; Ni -0.50 1.44 -4.23; Ni 0.50 -1.44 -4.23; Al 1.84 0.64 -4.07; Al -1.84 -0.64 -4.07; Al 1.85 0.64 -0.15; Al -1.85 -0.65 -0.15; Al -0.95 2.69 -2.15; Al 0.95 -2.69 -2.15"}}, {"site_under_the_outermost_atoms_Å": 4.2, "the_guest_lies": "in the site", "formation_energy_eV": {"rev-vdW-DF2": 1.36, "RPBE": 1.3, "BEEF-vdW": 1.36, "r²SCAN+rVV10": 1.53, "range": "0.23 eV, 17% of their mean size", "signs": "agree"}, "in_rev-vdW-DF2": {"move_off_the_site_Å": 0.01, "height_over_the_clean_face's_outermost_atoms_Å": -4.16, "nearest_neighbours_Å": {"Ni": [2.61, 2.61, 2.61, 2.61, 2.61, 2.61, 2.61, 2.61], "Al": [2.76, 2.76, 2.76, 2.77, 2.79, 2.79]}, "bader_charge_e": -1.41, "largest_move_of_a_film_atom_Å": 0.13, "it_and_its_neighbours_Å": "Ir 0.00 0.00 -4.16; Ni 0.51 -1.45 -2.05; Ni -0.51 1.45 -2.05; Ni 0.51 -1.43 -6.28; Ni -0.50 1.44 -6.28; Ni 1.49 2.14 -4.15; Ni -1.49 -2.14 -4.14; Ni 2.51 -0.74 -4.15; Ni -2.51 0.74 -4.15; Al 1.84 0.64 -2.20; Al -1.84 -0.64 -2.20; Al -1.84 -0.64 -6.11; Al 1.85 0.65 -6.11; Al -0.93 2.63 -4.16; Al 0.93 -2.63 -4.16"}}], "run_times": ["rev-vdW-DF2 single points on a crystal at several volumes in VASP, 3 runs (1 to 2 atoms): 359 to 381 s each on 16 vCPUs (AMD EPYC).", "RPBE single points on a crystal at several volumes in VASP, 3 runs (1 to 2 atoms): 19 to 35 s each on 16 vCPUs (AMD EPYC).", "BEEF-vdW single points on a crystal at several volumes in VASP, 3 runs (1 to 2 atoms): 226 to 385 s each on 16 vCPUs (AMD EPYC, Intel Xeon).", "r²SCAN+rVV10 single points on a crystal at several volumes in VASP, 3 runs (1 to 2 atoms): 80 to 100 s each on 16 vCPUs (AMD EPYC).", "a search with the learned potential PET-MAD, 4 runs (72 atoms): 53 to 84 s each on 16 vCPUs (AMD EPYC).", "rev-vdW-DF2 relaxation of a slab in VASP, with the learned potential PET-MAD choosing the steps, 5 runs (72 atoms): 704 to 1,076 s each on 16 vCPUs (AMD EPYC).", "rev-vdW-DF2 single point on a slab in VASP, with Bader's charges by critic2, 4 runs (72 atoms): 436 to 799 s each on 16 vCPUs (AMD EPYC, Intel Xeon).", "RPBE, BEEF-vdW and r²SCAN+rVV10 single points on a slab in VASP, 4 runs (72 atoms): 2,386 to 4,170 s each on 16 vCPUs (AMD EPYC, Intel Xeon).", "rev-vdW-DF2 test for spin in VASP, 4 runs (72 atoms): 1,206 to 2,774 s each on 16 vCPUs (AMD EPYC)."]}